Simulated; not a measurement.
{"formula": "PdP2O6", "space_group": "Pmna", "property": "phonon spectrum", "method": {"name": "harmonic phonons by finite displacements in r²SCAN", "program": "The DFT code for the forces and phonopy 4.13 for the interpolation, with our own scripts for the force constants and sums", "known_error": "In our tests of r²SCAN on insulators without moments, the highest optical frequency at Γ, without any longitudinal shift, was typically 1.3% from the measured one (91 crystals) and the entropy at 298 K 1.2% (62), with nine in ten within about 6 and 4%, but one soft polar mode was 30% too low."}, "notes": ["The force constants are from frozen waves at 10 distinct wavevectors, on a superlattice that is at least 12 Å across.", "The LO–TO splitting is from Born charges and ε∞ found by perturbation theory with r²SCAN.", "The optical frequencies at Γ are without the shift of the longitudinal modes.", "The sums over the modes are given whether or not the crystal survives to each temperature, and leave out anharmonicity and thermal expansion.", "An instability between the calculated wavevectors could be missed, as could a weak one to a uniform strain.", "The Debye temperature is that of a Debye spectrum with the same mean frequency, and can lie far from the usual one, which rests on the sound waves.", "The dispersion's lines are in the reciprocal axes of the conventional cell, and run from Γ up to the wave that doubles the primitive cell. A point with * is interpolated, which is least sure for the lowest branches, and can make a real mode imaginary. At ζ = 0 the longitudinal modes have their shift for that direction.", "Wavevectors q are in the reciprocal axes of the conventional cell.", "The remaining notes are on the crystal's structure and ground state.", "In our tests on compounds of Rh, Ir, Pd, Pt or Au with oxygen or a halogen, the gap in r²SCAN was typically 30 to 50% narrower than HSE06's, which may itself be too wide."], "caution": "Some of these results are doubtful; see the notes after them.", "values": {"has_imaginary_modes": null, "highest_frequency_cm-1": 1303, "optical_frequencies_at_gamma_cm-1": [44, 63, 75, 79, 107, 141, 153, 194, 236, 239, 239, 255, 272, 277, 303, 339, 339, 341, 364, 367, 389, 407, 419, 432, 447, 481, 490, 532, 553, 554, 556, 560, 590, 633, 659, 671, 672, 811, 812, 914, 914, 1020, 1038, 1040, 1145, 1149, 1172, 1181, 1184, 1190, 1200], "highest_longitudinal_frequency_at_gamma_cm-1": 1293, "frequencies_at_zone_boundary_cm-1": {"q = (1/2, 0, 0)": [16, 16, 52, 52, 71, 71, 87, 87, 128, 128, 237, 237, 246, 246, 255, 255, 277, 277, 340, 340, 366, 366, 369, 369, 426, 426, 426, 426, 507, 507, 544, 544, 560, 560, 569, 569, 649, 649, 671, 671, 811, 811, 914, 914, 1038, 1038, 1147, 1147, 1175, 1175, 1183, 1183, 1196, 1196], "q = (1/2, 0, 1/2)": [36, 36, 77, 77, 78, 78, 126, 126, 184, 184, 234, 234, 255, 255, 262, 262, 291, 291, 335, 335, 352, 352, 369, 369, 384, 384, 459, 459, 481, 481, 500, 500, 513, 513, 631, 631, 656, 656, 748, 748, 749, 749, 978, 978, 1031, 1031, 1091, 1091, 1118, 1118, 1182, 1182, 1200, 1200], "q = (0, 1/2, 0)": [48, 81, 93, 110, 113, 128, 131, 140, 150, 161, 169, 182, 199, 206, 270, 271, 276, 286, 322, 331, 350, 370, 377, 390, 394, 434, 438, 444, 454, 489, 527, 536, 551, 560, 563, 591, 639, 659, 664, 674, 827, 830, 914, 915, 1020, 1023, 1038, 1046, 1133, 1134, 1175, 1191, 1277, 1303], "q = (0, 0, 1/2)": [60, 60, 78, 78, 85, 85, 87, 87, 218, 218, 221, 221, 254, 254, 270, 270, 272, 272, 339, 339, 352, 352, 370, 370, 384, 384, 465, 465, 470, 470, 505, 505, 512, 512, 631, 631, 656, 656, 746, 746, 751, 751, 977, 977, 1032, 1032, 1090, 1090, 1118, 1118, 1182, 1182, 1200, 1200], "q = (1/2, 1/2, 0)": [71, 71, 106, 106, 111, 111, 134, 134, 162, 162, 183, 183, 188, 188, 271, 271, 301, 301, 305, 305, 371, 371, 374, 374, 417, 417, 441, 441, 470, 470, 537, 537, 553, 553, 575, 575, 651, 651, 669, 669, 829, 829, 915, 915, 1022, 1022, 1042, 1042, 1134, 1134, 1182, 1182, 1290, 1290], "q = (1/2, 1/2, 1/2)": [88, 88, 122, 122, 143, 143, 153, 153, 170, 170, 188, 188, 222, 222, 259, 259, 292, 292, 316, 316, 357, 357, 373, 373, 393, 393, 460, 460, 478, 478, 488, 488, 515, 515, 637, 637, 654, 654, 747, 747, 748, 748, 978, 978, 979, 979, 1091, 1091, 1096, 1096, 1180, 1180, 1273, 1273], "q = (0, 1/2, 1/2)": [91, 91, 114, 114, 136, 136, 163, 163, 169, 169, 202, 202, 208, 208, 265, 265, 286, 286, 319, 319, 354, 354, 378, 378, 390, 390, 460, 460, 481, 481, 487, 487, 513, 513, 638, 638, 654, 654, 747, 747, 748, 748, 978, 978, 979, 979, 1091, 1091, 1096, 1096, 1180, 1180, 1273, 1273]}, "dispersion_cm-1": {"(ζ, 0, 0)": {"ζ = 0": [0, 0, 0, 44, 63, 75, 79, 107, 141, 153, 194, 236, 239, 239, 255, 277, 277, 303, 339, 339, 341, 365, 367, 389, 407, 419, 432, 447, 490, 526, 532, 553, 554, 556, 561, 590, 633, 659, 671, 672, 811, 812, 914, 914, 1037, 1040, 1145, 1149, 1172, 1181, 1182, 1184, 1190, 1200], "ζ = 1/4*": [9, 14, 43, 44, 65, 67, 77, 115, 128, 137, 216, 235, 238, 245, 257, 268, 274, 292, 339, 340, 351, 365, 366, 384, 413, 421, 430, 440, 496, 519, 538, 550, 558, 558, 561, 583, 639, 656, 671, 671, 811, 812, 914, 914, 1037, 1040, 1145, 1148, 1173, 1179, 1183, 1184, 1193, 1199], "ζ = 1/2": [16, 16, 52, 52, 71, 71, 87, 87, 128, 128, 237, 237, 246, 246, 255, 255, 277, 277, 340, 340, 366, 366, 369, 369, 426, 426, 426, 426, 507, 507, 544, 544, 560, 560, 569, 569, 649, 649, 671, 671, 811, 811, 914, 914, 1038, 1038, 1147, 1147, 1175, 1175, 1183, 1183, 1196, 1196]}, "(0, ζ, 0)": {"ζ = 0": [0, 0, 0, 44, 63, 75, 79, 108, 141, 153, 194, 236, 239, 243, 255, 272, 280, 303, 339, 339, 341, 364, 367, 405, 407, 419, 432, 447, 481, 490, 532, 553, 554, 556, 560, 590, 633, 659, 671, 672, 811, 824, 914, 914, 1020, 1038, 1040, 1145, 1149, 1172, 1184, 1190, 1200, 1293], "ζ = 1/4*": [45, 66, 80, 83, 97, 110, 113, 114, 126, 134, 185, 219, 226, 235, 270, 272, 274, 285, 313, 347, 349, 365, 380, 383, 423, 426, 433, 435, 467, 491, 536, 540, 542, 549, 579, 586, 649, 649, 668, 674, 821, 827, 914, 915, 1021, 1038, 1040, 1065, 1134, 1139, 1183, 1203, 1255, 1299], "ζ = 1/2": [48, 81, 93, 110, 113, 128, 131, 140, 150, 161, 169, 182, 199, 206, 270, 271, 276, 286, 322, 331, 350, 370, 377, 390, 394, 434, 438, 444, 454, 489, 527, 536, 551, 560, 563, 591, 639, 659, 664, 674, 827, 830, 914, 915, 1020, 1023, 1038, 1046, 1133, 1134, 1175, 1191, 1277, 1303]}, "(0, 0, ζ)": {"ζ = 0": [0, 0, 0, 44, 63, 75, 79, 107, 141, 153, 194, 236, 239, 239, 255, 272, 277, 305, 339, 339, 341, 364, 367, 389, 407, 419, 447, 451, 481, 490, 532, 553, 554, 556, 560, 633, 636, 659, 671, 672, 811, 812, 914, 1009, 1020, 1038, 1040, 1145, 1149, 1181, 1184, 1184, 1190, 1200], "ζ = 1/4*": [31, 35, 51, 72, 81, 83, 96, 116, 152, 178, 204, 236, 244, 245, 262, 265, 279, 292, 333, 339, 344, 367, 372, 383, 395, 396, 457, 466, 477, 489, 511, 520, 522, 531, 606, 637, 639, 665, 692, 703, 794, 797, 943, 1006, 1014, 1042, 1052, 1129, 1131, 1138, 1185, 1190, 1195, 1199], "ζ = 1/2": [60, 60, 78, 78, 85, 85, 87, 87, 218, 218, 221, 221, 254, 254, 270, 270, 272, 272, 339, 339, 352, 352, 370, 370, 384, 384, 465, 465, 470, 470, 505, 505, 512, 512, 631, 631, 656, 656, 746, 746, 751, 751, 977, 977, 1032, 1032, 1090, 1090, 1118, 1118, 1182, 1182, 1200, 1200]}}, "density_of_states": {"bin_width_cm-1": 100, "percent_of_modes": [8, 12, 13, 13, 10, 8, 8, 3, 2, 4, 7, 8, 3, 0]}, "mean_frequency_cm-1": 531, "mean_frequency_by_element_cm-1": {"Pd": 189, "P": 632, "O": 554}, "debye_temperature_of_the_mean_frequency_K": 1018, "widest_gap_cm-1": 84, "branch_groups": [{"branches": 42, "range_cm-1": [0, 830], "kinetic_energy_percent": {"O": 65, "P": 21, "Pd": 14}}, {"branches": 12, "range_cm-1": [914, 1303], "kinetic_energy_percent": {"O": 72, "P": 28}}], "zero_point_energy_meV_per_atom": 98.7, "vibrational_free_energy_meV_per_atom": {"50 K": 98, "100 K": 97, "200 K": 90, "298 K": 77, "600 K": 7, "1000 K": -136}, "vibrational_entropy_J_per_K_mol_atoms": {"50 K": 1.3, "100 K": 4.1, "200 K": 10.0, "298 K": 15.4, "600 K": 28.3, "1000 K": 39.7}, "isochoric_heat_capacity_J_per_K_mol_atoms": {"50 K": 2.5, "100 K": 5.9, "200 K": 11.6, "298 K": 15.4, "600 K": 21.1, "1000 K": 23.3}, "isochoric_specific_heat_at_298_K_J_per_g_K": 0.524, "mean_on_site_force_constant_N_per_m": {"Pd": 352, "P": 992, "O": 401}, "rms_displacement_along_one_axis_at_298_K_Å": null, "rms_displacement_along_one_axis_at_0_K_Å": null, "rms_displacement_by_axis_at_298_K_Å": null}, "structure": {"cell": {"a": 12.493, "b": 4.583, "c": 4.271}, "sites": [["Pd", "2a", 0, 0, 0], ["P", "4f", 0.1722, 0.5, 0], ["O", "4g", 0.25, 0.3523, 0.25], ["O", "8i", 0.1135, 0.2642, 0.8287]], "relaxed_in": "r²SCAN", "starting_structure": "a measured one from the Crystallography Open Database"}, "ground_state": {"method": "r²SCAN", "program": "dft", "energy_above_hull_meV_per_atom": 0, "magnetic_order": "none"}, "notes_on_the_results": {"notes": ["The zone's boundary is listed only where a wave doubles the cell. The softest mode there has 44% of its kinetic energy on O, 28% on P and 28% on Pd, and moves the atoms mostly along c.", "A mode at Γ or on the zone's boundary is too soft, beside the calculation's noise, to be sure of its frequency or that it's real, so the displacements are unsettled and may be far off, and the sums at 50 to 200 K are less sure than the rest."]}, "run_times": {"this_property": ["r²SCAN single point (18 atoms, 128 k-points): 26 s on 4 vCPUs (AMD EPYC).", "r²SCAN single point, 99 runs: from 12 s (18 atoms, 128 k-points) to 1.9 min (72 atoms, 32 k-points) on 16 vCPUs (AMD EPYC), summing to 52 min.", "r²SCAN DFPT permittivity and Born charges with their ground state (18 atoms, 72 k-points, further k-points of its own for the field's response): 15 s on 16 vCPUs (AMD EPYC).", "phonopy, phonon spectrum and thermal properties from given force constants (18 atoms): 4 s on 4 vCPUs (AMD EPYC).", "phonopy, phonon density of states from given force constants (18 atoms): 2 s on 4 vCPUs (AMD EPYC).", "phonopy, phonon dispersion from given force constants (18 atoms): 2 s on 4 vCPUs (AMD EPYC).", "Together these used 14 vCPU-hours."]}}